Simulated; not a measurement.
{"formula": "Sr2Pd3Si", "space_group": "R-3m", "property": "band gap", "method": {"name": "HSE06, without phonons or spin–orbit coupling", "program": "dft", "known_error": "In our tests HSE06 closed several narrow gaps, of up to 0.3 eV, and an optical one of 0.75 eV. A zero can also be false where the real crystal has a lower symmetry."}, "structure": {"cell": {"a": 5.755, "c": 12.459}, "sites": [["Sr", "6c", 0, 0, 0.3724], ["Pd", "9d", 0.5, 0, 0.5], ["Si", "3a", 0, 0, 0]], "relaxed_in": "r²SCAN", "starting_structure": "a calculated one from the Alexandria database"}, "values": {"band_gap_eV": 0.0}, "ground_state": {"method": "r²SCAN", "program": "dft", "energy_above_hull_meV_per_atom": 57, "band_gap_eV": 0.0, "magnetic_order": "none"}, "run_times": {"this_property": ["HSE06 single point with band energies (6 atoms, 5×5×5 k-mesh, bands at 8 k-points): 20 s on 16 vCPUs (AMD EPYC)."]}}